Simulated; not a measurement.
{"formula": "BiCdO2F", "space_group": "P2_1/m", "property": "refractive index and optical absorption", "method": {"name": "r²SCAN+rVV10 by independent particles, moved to HSE06's gap, without excitons, local fields, phonons or spin–orbit coupling", "program": "dft", "known_error": "In our tests on 54 crystals with direct gaps over 1.2 eV, it missed the refractive index measured below the gap by 3% on average, while Abbe numbers were about a quarter too high, and absorption near the edge was often only half the measured."}, "notes": ["Local fields would lower the index and the absorption most for light polarised perpendicular to its layers. In our tests on four layered semiconductors, that index less the one within the layers was 0.2 to 0.6 too high, so a large birefringence may be half the real one, and a small one many times too small or of the wrong sign. If p, d or f levels of Bi form a band edge, spin–orbit coupling mixes them, which can shrink the spread between polarisations.", "The onsets share the error of HSE06's gap. In our tests on 150 semiconductors to which it gave 1 to 4 eV, HSE06 missed the measured gap by 0.3 eV on average, and was up to about 1 eV too narrow in ionic ones.", "Coordinates of k are in the reciprocal axes of the conventional cell.", "The remaining notes are on the crystal's structure and ground state.", "Without spin–orbit coupling, a wide gap in r²SCAN+rVV10 of an oxide of Bi is typically within about 10% of the measured edge of absorption."], "caution": "Some of these results are doubtful; see the notes after them.", "values": {"refractive_index_at_long_wavelengths": 2.04, "electronic_permittivity": 4.14, "refractive_index_at_589_nm": 2.1, "refractive_index_at_589_nm_by_polarisation": {"at 16° from a": 2.04, "at 20° from c": 2.12, "along b": 2.14}, "birefringence_at_long_wavelengths": 0.092, "birefringence_at_589_nm": 0.106, "abbe_number": 23, "onset_of_direct_absorption_at_1_per_μm_eV": 3.96, "onset_above_band_gap_eV": 0.09, "onset_of_direct_absorption_at_10_per_μm_eV": 4.59, "direct_absorption_at_589_nm_per_μm": 0, "efficiency_of_an_ideal_solar_cell_0.5_μm_thick_by_direct_absorption_percent": 0.0}, "structure": {"cell": {"a": 5.153, "b": 4.095, "c": 7.531, "beta": 94.25}, "sites": [["Bi", "2e", 0.2182, 0.25, 0.3783], ["Cd", "2e", 0.1846, 0.25, 0.8962], ["O", "2e", 0.9597, 0.25, 0.597], ["O", "2e", 0.9706, 0.25, 0.1484], ["F", "2e", 0.5851, 0.25, 0.8347]], "relaxed_in": "r²SCAN+rVV10", "starting_structure": "a calculated one from the Open Quantum Materials Database"}, "ground_state": {"method": "r²SCAN+rVV10", "program": "dft", "energy_above_hull_meV_per_atom": 46, "magnetic_order": "none"}, "notes_on_the_results": {"notes": ["Every transition is moved up by 0.76 eV, which makes the least direct gap 3.96 eV, as in HSE06. The band gap in HSE06 is 3.87 eV, and without phonons nothing is absorbed between the two.", "The transition across r²SCAN+rVV10's least direct gap, at a point near k = (0.1, 0, −0.21), is allowed: its Kane energy 2|p|²/m is 1.27 eV, as a mean over polarisations.", "Some polarisation reaches 1 per μm at 3.96 eV, and at 4.40 eV all of them do, a spread of 0.44 eV. The first polarisation lies at 45° from c and the last along b, 90° apart.", "Up to 11 eV, the mean ε₂, smoothed by 0.1 eV, has peaks of 5.4 at 6.2 eV and 4.6 at 7.7 eV.", "Spin–orbit coupling, which is left out, narrows the least direct gap by 0.12 eV, and may move the onsets by as much."]}, "run_times": {"this_property": ["HSE06 single point with band energies (10 atoms, 36 k-points, bands at 7 k-points): 14 s on 16 vCPUs (Intel Xeon).", "r²SCAN+rVV10 single point with independent-particle optics (10 atoms, 120 k-points, 60-point k-mesh for the optics, 88 bands, k·p interpolation between the k-points): 52 s on 4 vCPUs (Intel Xeon).", "r²SCAN+rVV10 single point with independent-particle optics (10 atoms, 120 k-points, 1 k-point for the optics, 18 empty bands): 34 s on 4 vCPUs (Intel Xeon).", "Together these used 9.5 vCPU-minutes."]}}